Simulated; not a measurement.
{"formula": "Hf2Ga2Al3", "space_group": "C2/m", "property": "relaxed structure and formation energy", "method": {"name": "r²SCAN", "program": "dft", "known_error": "On alloys and other crystals with few anions or none in our tests, it missed measured formation enthalpies by 0.05 eV per atom and volumes by 1.5% on average. Its competing phases and elements may have used any of our builds. Put on one zero, their energies agreed within 0.13 meV per atom in nine of ten, but about one magnetic run in fifty ended in another state."}, "notes": ["A learned potential took the relaxation's first steps, and DFT finished it. No distortion of lower symmetry was looked for, except any that an order of spins or orbitals brings, so the crystal may be unstable against one.", "The values with spin–orbit coupling rest on a further run, with no atom moved. All the others leave it out.", "The hull is built from a list of measured and predicted phases of these elements, in the same method. Most of those were relaxed by a learned potential and then loosely by DFT, which in a few left the potential's cell as it was.", "In our tests the cohesive energies of 22 transition metals missed by 0.4 eV per atom on average, and a compound carries its elements' errors in proportion.", "The states at the Fermi level are averaged over about 0.1 eV.", "A label such as Al1 counts that element's sites, in the structure's order.", "The formation energy is relative to hcp Hf, α-Ga and fcc Al.", "Our list of phases has no other structure of this formula, so none was compared."], "values": {"formation_energy_eV_per_atom": -0.437, "energy_above_hull_meV_per_atom": 42, "cohesive_energy_eV_per_atom": 4.61, "band_gap_eV": 0.0, "states_at_fermi_level_per_eV_per_atom": 0.26, "unenhanced_sommerfeld_coefficient_mJ_per_K2_per_mol_of_atoms": 0.61, "density_g_per_cm3": 8.02, "volume_Å3_per_atom": 17.07, "magnetic_order": "none", "formation_energy_with_spin_orbit_eV_per_atom": -0.436, "band_gap_with_spin_orbit_eV": 0.0, "states_at_fermi_level_with_spin_orbit_per_eV_per_atom": 0.25, "dimensions_of_bonding": 3, "is_polar": false, "nearest_neighbours_Å": {"Ga–Ga": 2.42, "Ga–Al": 2.56, "Hf–Ga": 2.74}, "neighbours": {"Hf": "5 Ga (1 at 2.74, 2 at 2.83 and 2 at 2.93 Å), 6 Al at 2.86 to 3.04 Å and 1 Hf at 3.45 Å", "Ga": "1 Ga at 2.42 Å, 3 Al (2 at 2.56 and 1 at 2.68 Å) and 5 Hf (1 at 2.74, 2 at 2.83 and 2 at 2.93 Å)", "Al1": "2 Ga at 2.68 Å, 4 Hf at 2.86 Å and 6 Al (2 at 2.93 and 4 at 2.96 Å) [cuboctahedron]", "Al2": "2 Ga at 2.56 Å, 5 Al (2 at 2.71, 1 at 2.93 and 2 at 2.96 Å) and 4 Hf (2 at 3.02, 1 at 3.03 and 1 at 3.04 Å)"}, "lowest_mixture_of_other_formulas": [{"formula": "HfGaAl2", "space_group": "I4/mmm", "share_of_atoms": 0.762, "formation_energy_eV_per_atom": -0.451, "structure_is_from": "Alexandria"}, {"formula": "Hf2Ga2Al", "space_group": "Fdd2", "share_of_atoms": 0.238, "formation_energy_eV_per_atom": -0.566, "structure_is_from": "OQMD"}], "energy_above_that_mixture_meV_per_atom": 42}, "structure": {"cell": {"a": 9.697, "b": 3.945, "c": 6.309, "beta": 98.05}, "sites": [["Hf", "4i", 0.3904, 0, 0.6927], ["Ga", "4i", 0.1047, 0, 0.6287], ["Al", "2a", 0, 0, 0], ["Al", "4i", 0.3019, 0, 0.1359]], "relaxed_in": "r²SCAN", "before_relaxation": {"source": "a calculated one from the Alexandria database", "space_group": "C2/m", "cell": {"a": 9.759, "b": 3.975, "c": 6.354, "beta": 97.87}, "sites": [["Hf", "4i", 0.3918, 0, 0.6953], ["Ga", "4i", 0.1061, 0, 0.6267], ["Al", "2a", 0, 0, 0], ["Al", "4i", 0.3007, 0, 0.1365]]}}, "notes_on_the_results": {"notes": ["No moments survive from a start with parallel spins."]}, "run_times": {"relaxation_and_ground_state": ["The learned potential PET-MAD, first guess at the structure, which DFT may not use (7 atoms): 12 s on 4 vCPUs (AMD EPYC).", "r²SCAN single point, 3 runs (7 atoms): from 11 s (72 k-points, spin-polarised) to 19 s (288 k-points, spin-polarised, light settings) on 4 vCPUs (AMD EPYC), summing to 43 s.", "r²SCAN single point (7 atoms, 784 k-points): 10 s on 16 vCPUs (AMD EPYC).", "r²SCAN relaxation, 2 runs (7 atoms): 11 s (360 k-points, 6 steps) and 12 s (784 k-points, 3 steps) on 16 vCPUs (AMD EPYC).", "r²SCAN single point with band energies (7 atoms, 400 k-points, bands at 546 k-points): 14 s on 16 vCPUs (AMD EPYC).", "r²SCAN single point with density of states (7 atoms, 162 k-points, 1,296-point k-mesh for the density of states): 8 s on 16 vCPUs (AMD EPYC).", "r²SCAN+SOC single point with density of states (7 atoms, 162 k-points, 1,296-point k-mesh for the density of states): 26 s on 16 vCPUs (AMD EPYC).", "Together these used 25 vCPU-minutes."]}}